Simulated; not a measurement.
{"formula": "C12H10CdN2O8", "space_group": "P2/c", "property": "relaxed structure and formation energy", "method": {"name": "r²SCAN+rVV10", "program": "dft", "known_error": "On molecular and organic crystals with hydrogen in our tests, none with a Hubbard U, it put 14 formation energies 0.1 eV per atom below their measured enthalpies, and made volumes 5% too small, on average. Its competing phases and elements may have used any of our builds. Put on one zero, their energies agreed within 0.13 meV per atom in nine of ten, but about one magnetic run in fifty ended in another state."}, "notes": ["The hull is built from a list of measured and predicted phases of these elements, in the same method. Most of those were relaxed by a learned potential and then loosely by DFT, which in a few left the potential's cell as it was.", "The formation energy leaves out zero-point energy, which matters with so much hydrogen.", "An organic compound can lie far above the hull and still keep, since its bonds change only over high barriers.", "The groups are judged by their atoms' distances, and leave out bonds to metals.", "A label such as H1 counts that element's sites, in the structure's order.", "The formation energy is relative to N₂ molecules, H₂ molecules, hcp Cd, graphite and O₂ molecules.", "Our list of phases has no other structure of this formula, so none was compared.", "The gap in r²SCAN+rVV10 is typically 20 to 30% too narrow, by our tests."], "structure": {"cell": {"a": 8.299, "b": 7.274, "c": 10.585, "beta": 93.49}, "sites": [["N", "4g", 0.3508, 0.131, 0.1302], ["H", "4g", 0.0816, 0.2535, 0.5337], ["H", "4g", 0.1197, 0.1005, 0.6403], ["H", "4g", 0.2014, 0.071, 0.9725], ["H", "4g", 0.3559, 0.3565, 0.5916], ["H", "4g", 0.3853, 0.2082, 0.8222], ["Cd", "2e", 0, 0.5786, 0.25], ["C", "4g", 0.2555, 0.3874, 0.3465], ["C", "4g", 0.3155, 0.1327, 0.0033], ["C", "4g", 0.4042, 0.2921, 0.3996], ["C", "4g", 0.4191, 0.2116, 0.9226], ["C", "4g", 0.4377, 0.2908, 0.5297], ["C", "4g", 0.488, 0.2137, 0.1806], ["O", "4g", 0.0405, 0.1951, 0.6095], ["O", "4g", 0.1315, 0.388, 0.41], ["O", "4g", 0.253, 0.0512, 0.2042], ["O", "4g", 0.2604, 0.4717, 0.2428]], "relaxed_in": "r²SCAN+rVV10", "before_relaxation": {"source": "a measured one from the Crystallography Open Database", "space_group": "P2/c", "cell": {"a": 8.31, "b": 7.662, "c": 10.719, "beta": 94.27}, "sites": [["N", "4g", 0.3553, 0.1258, 0.1299], ["H", "4g", 0.0871, 0.2566, 0.5493], ["H", "4g", 0.1043, 0.1275, 0.6309], ["H", "4g", 0.2247, 0.0701, 0.9714], ["H", "4g", 0.3778, 0.3475, 0.5807], ["H", "4g", 0.3889, 0.2095, 0.8401], ["Cd", "2e", 0, 0.564, 0.25], ["C", "4g", 0.2607, 0.3896, 0.3442], ["C", "4g", 0.3176, 0.1263, 0.0043], ["C", "4g", 0.4086, 0.2937, 0.3975], ["C", "4g", 0.416, 0.2094, 0.9258], ["C", "4g", 0.4454, 0.293, 0.5273], ["C", "4g", 0.4873, 0.2118, 0.1804], ["O", "4g", 0.0468, 0.2193, 0.614], ["O", "4g", 0.1385, 0.3925, 0.4073], ["O", "4g", 0.261, 0.0402, 0.2035], ["O", "4g", 0.2633, 0.4634, 0.2415]]}}, "values": {"formation_energy_eV_per_atom": -0.454, "energy_above_hull_meV_per_atom": 294, "cohesive_energy_eV_per_atom": 4.99, "band_gap_eV": 2.68, "gap_is_direct": true, "least_direct_gap_eV": 2.68, "density_g_per_cm3": 2.2, "volume_Å3_per_atom": 9.66, "magnetic_order": "none", "covalent_groups_of_non_metals_per_formula_unit": {"C12H6N2O6": 1, "H2O": 2}, "dimensions_of_bonding": 1, "is_polar": false, "nearest_neighbours_Å": {"H–O": 0.99, "H–C": 1.08, "C–O": 1.26, "N–O": 1.3, "N–C": 1.36, "C–C": 1.37, "Cd–O": 2.26}, "neighbours": {"N": "1 O at 1.30 Å and 2 C at 1.36 and 1.37 Å", "H1 and H2": "1 O at 0.99 Å, facing 1 O at 1.68 to 1.70 Å (O–H···O 169 to 175°)", "H3, H4 and H5": "1 C at 1.08 Å", "Cd": "6 O (2 at 2.26, 2 at 2.30 and 2 at 2.40 Å)", "C1": "2 O at 1.26 Å (122° apart) and 1 C at 1.49 Å", "C2": "1 H at 1.08 Å, 1 N at 1.36 Å and 1 C at 1.37 Å (N–C–C 121°)", "C3": "3 C (2 at 1.39 and 1 at 1.49 Å)", "C4 and C5": "1 H at 1.08 Å and 2 C at 1.37 to 1.39 Å (C–C–C 119 to 120°)", "C6": "1 N at 1.37 Å and 2 C at 1.39 and 1.47 Å", "O1": "2 H at 0.99 Å (108° apart) and 1 Cd at 2.26 Å", "O2 and O4": "1 C at 1.26 Å and 1 Cd at 2.30 to 2.40 Å (C–O–Cd 89 to 93°)", "O3": "1 N at 1.30 Å"}, "shortest_distances_of_other_pairs_Å": {"Cd–C": 2.69}, "lowest_mixture_of_other_formulas": [{"formula": "(NH4)4(CO3)(HCO3)2·H2O", "space_group": "Fmm2", "share_of_atoms": 0.561, "formation_energy_eV_per_atom": -0.915, "structure_is_from": "the Materials Project"}, {"formula": "C", "share_of_atoms": 0.288}, {"formula": "CdCO3", "space_group": "R-3c", "share_of_atoms": 0.151, "formation_energy_eV_per_atom": -1.547, "structure_is_from": "the Materials Project"}], "energy_above_that_mixture_meV_per_atom": 294}, "measured": ["Measured at an unlisted temperature: a = 8.310 Å, b = 7.662 Å, c = 10.719 Å and β = 94.27° (Kang et al., Crystal Growth & Design, 2014; COD 4512141). The relaxed volume is 6.3% smaller. In the measured cell, the relaxed fractional coordinates put every atom but H within 0.20 Å of its measured place, and every H within 0.26 Å. A measured place of H is often rough, above all where it was found with X-rays, which hardly see H and put it too near the atom that it is bonded to."], "notes_on_the_results": {"notes": ["DFT reaches this structure both by itself and after a learned potential has taken the relaxation's first steps. No distortion of lower symmetry was looked for, except any that an order of spins or orbitals brings, so the crystal may be unstable against one.", "Its volume ends 6% smaller than in the measured structure from which it began. The calculation leaves out thermal and zero-point expansion.", "The strongest bonds, judged by their lengths, form chains, and the shortest contact between those is H–O at 1.68 Å. Between atoms other than H it is O–O at 2.67 Å.", "No moments survive from a start with parallel spins.", "The band gap is direct, at the zone-boundary point k = (0.5, 0.5, 0). The conduction bands are as low at the zone-boundary point k = (0, 0.5, 0), to within 0.01 eV. Here k is in the reciprocal axes of the conventional cell."]}, "run_times": {"relaxation_and_ground_state": ["The learned potential PET-MAD, first guess at the structure, which DFT may not use (66 atoms): 36 s on 4 vCPUs (AMD EPYC).", "r²SCAN+rVV10 single point, 2 runs (66 atoms, 18 k-points, spin-polarised): 14 to 17 s each on 16 vCPUs (AMD EPYC).", "r²SCAN+rVV10 relaxation, 3 runs (66 atoms): from 27 s (75 k-points, 2 steps) to 38 s (18 k-points, 12 steps) on 16 vCPUs (AMD EPYC), summing to 98 s.", "r²SCAN+rVV10 single point with band energies, 3 runs (66 atoms, 18 k-points): from 12 s (bands at 10 k-points) to 20 s (bands at 24 k-points) on 16 vCPUs (AMD EPYC), summing to 52 s.", "Together these used 51 vCPU-minutes."]}}